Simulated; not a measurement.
{"formula": "BaZn(BO3)F", "space_group": "P-6", "property": "point defect", "of": {"defect": "Zn vacancy"}, "method": {"name": "r²SCAN supercell at one k-point, searched from several starting structures in PBEsol, corrected for its size, and set against HSE06's band edges", "program": "VASP 6.6.1, with our DFT code for the band edges and the permittivity, and pydefect 0.10.1 for the correction", "known_error": "This sort of defect wasn't checked systematically, but donors' levels deeper than 0.1 eV were 0.4 eV from measured ones on average, and anion vacancies' 0.6 eV, and localised holes were up to 0.8 eV too deep; formation energies were 0.5 eV off for Schottky and Frenkel pairs, nearly all in halides, and a like calculation of neutral oxygen vacancies was 0.8 eV off."}, "notes": ["Charges from +2 to −2 were calculated, in a supercell of 56 atoms whose images lie 10.0 Å apart. There, at one mean-value k-point, away from Γ, VASP relaxed 24 defect structures with PBEsol, and then, with r²SCAN, the best at each charge that the defect held. A relaxation stops, often at its first step in the second functional, once it is predicted to gain under 4 meV more in the first or 8 meV in the second, and that gain is counted. One that runs out of steps may have up to 50 meV left. The size correction (after Kumagai and Oba) uses a static permittivity of 8.9 to 11.7 by axis.", "The remaining notes are on the crystal's structure and ground state.", "The gap in r²SCAN is typically 20 to 30% too narrow, by our tests."], "caution": "Some of these results are doubtful; see the notes after them.", "structure": {"cell": {"a": 5.062, "c": 4.294}, "sites": [["Ba", "1a", 0, 0, 0], ["Zn", "1d", "1/3", "2/3", 0.5], ["B", "1f", "2/3", "1/3", 0.5], ["O", "3k", 0.3837, 0.074, 0.5], ["F", "1c", "1/3", "2/3", 0]], "relaxed_in": "r²SCAN", "starting_structure": "a measured one from the Crystallography Open Database"}, "values": {"host_band_gap_eV": 5.47, "stable_charges": null, "transition_levels": [{"charges": "0/-1", "above_valence_band_eV": null, "below_conduction_band_eV": null}, {"charges": "-1/-2", "above_valence_band_eV": 2.53, "below_conduction_band_eV": 2.94, "kind": "hole localised at the defect"}], "formation_energy_with_fermi_level_at_valence_band_top_eV": {"+2": 3.61, "+1": 3.86, "0": null, "-1": 4.72, "-2": 7.25}, "formation_energy_with_fermi_level_in_mid_gap_eV": 1.77, "growth_for_these_energies": {"favours_the_defect": "most", "chemical_potentials_from_elements_at_0_K_eV": {"Zn": -2.17}, "in_equilibrium_with": ["the phases into which the crystal would decompose, in its place", "O₂ gas at 1000 K and 1 bar", "solid ZnO from the Materials Project"]}, "opposite_growth": {"chemical_potentials_from_elements_at_0_K_eV": {"Zn": 0.0}, "in_equilibrium_with": ["the phases into which the crystal would decompose, in its place", "elemental Zn"], "adds_to_formation_energy_eV": 2.17}, "unpaired_electrons": {"-1": 1, "-2": 0}, "capture_of_a_carrier": {"charge_before": -1, "captures": "electron", "zero_phonon_line_eV": 2.95, "relaxation_energy_eV": 1.38, "mean_phonon_energy_meV": 85, "huang_rhys_factor": 16.3, "classical_barrier_to_nonradiative_capture_eV": 0.44, "emission_peak_if_radiative_eV": 1.56, "emission_width_at_300_K_eV": 0.84}}, "ground_state": {"method": "r²SCAN", "program": "our DFT code", "energy_above_hull_meV_per_atom": 8, "magnetic_order": "none"}, "notes_on_the_results": {"notes": ["Aligned by the mean electrostatic potential, HSE06's valence-band top lies 0.88 eV below r²SCAN's, and its conduction-band bottom 0.38 eV above r²SCAN's, whose gap is 4.21 eV with the supercell's settings. Unless it is said below, a deep level stays put while those edges move, so its depth changes by that edge's shift.", "The level (0/−1) isn't given: a further hole may well be held like the one before it, but this method can't show how deeply. At the level (−1/−2) the hole is localised on a single O (one with 1 B and 2 Ba neighbours). Its energy is taken from the orbital that it empties, in the distorted cell with that orbital filled, since r²SCAN would spread it out, and moves with the valence-band top from r²SCAN to HSE06.", "At a charge of −2, its 3 nearest O (at first 1.95 Å away) move about 0.15 Å outwards, and its 2 nearest F (at first 2.15 Å away) move about 0.2 Å outwards. At a charge of +1, with one unpaired electron and 63% of the atoms' spin on one O, one O atom nearby moves 2.7 Å, into the empty site, and then has 1 O at 1.37 Å. At a charge of +2, one O atom nearby moves 2.6 Å, into the empty site, and then has 2 O at 1.44 to 1.56 Å. At a charge of −1 the defect has the localised hole. 69% of its orbital is on one O, with 22% on another O nearby. The first O's bond to B, of 1.34 Å, lengthens by 0.03 Å, and its 2 bonds to Ba, of 2.63 Å, lengthen by 0.19 Å.", "These energies put the crystal 8 meV per atom above its competing phases of other formulas, which is within the functional's error, so it is taken as level with them, which narrows the chemical potentials' range or fixes them.", "At a charge of −1 the defect can capture an electron from the conduction-band bottom, which frees 2.95 eV. The atoms then move, by 3.5 amu^½ Å in mass-weighted distance, and give 1.38 eV to phonons, so the emission peaks at 1.56 eV. Of that relaxation, 0.51 eV is the correction for the cell's size, mostly for the ions' polarisation beyond it. The motion and its forces are only those within the cell. By the forces that set off that motion, the phonons' mean energy is 85 meV, and so the Huang–Rhys factor is 16. That makes the band 0.80 eV wide at half its height in the cold, and 0.84 eV at 300 K. The two states' parabolas cross 0.44 eV up, which is the classical barrier to capture without light. Any error in HSE06's gap passes into these energies. Stiff modes rule the phonons' mean energy, so the Huang–Rhys factor is a lower bound. In our tests in GaN, this method's emission peaks were 0.15 to 0.9 eV too low.", "At a charge of 0 at least one starting structure didn't settle, or rearranged the whole cell, and is left out. At a charge of 0 or above, the vacancy's holes can bond the anions around it in many ways. So further starting structures brought those anions together, or moved one towards the empty site. The most promising new structures, if any, were also relaxed in r²SCAN, and count where it finds them clearly lower. A still lower one isn't ruled out.", "These further numbers aren't settled. A state at a charge of 0 isn't counted, since this method can't put a further, loosely held hole on the same footing as the trapped first one. If it is counted, then by r²SCAN's own states, at +2, +1, 0, −1 and −2, without the trapped one, (+2/0) lies 0.11 eV above the valence-band top, and (0/−1) lies 1.46 eV above the valence-band top.", "By this method a hole also traps itself in the perfect crystal, by 0.73 eV, so no more than the rest of its depth binds it to the defect. Whether a charge more positive than 0 is stable isn't known, since that turns on an energy that this method can't give.", "These numbers aren't settled, and are only for information. The charges that came out stable are +2, +1, −1 and −2. With the Fermi level at the valence-band top, the formation energy came out at 4.47 eV or less at a charge of 0. A bound isn't a run's energy, but that of the next charge with a weakly bound carrier added. Counted from the valence-band top, the runs put the level (+2/+1) at 0.26 eV and the level (+1/−1) at 0.43 eV.", "F₂ and O₂ are taken as no richer than at 1000 K and 1 bar, and all else is at 0 K. With the Fermi level less than 1.85 eV below the conduction-band bottom its energy is below zero, so it would form until it had pushed the Fermi level back.", "Only the nearest neighbours are listed, so longer bonds may be left out. HSE06 often makes so wide a gap too narrow, by a few tenths of an eV or, in the widest, by over 2 eV, so levels may lie further from one edge or both than is given, and one just inside the true gap may be missed. The edges' error also passes into the formation energies of charged states, and of those with a shallow or localised carrier."]}, "run_times": {"this_property": ["Our DFT code, r²SCAN single point (7 atoms, 150 k-points): 5 s on 4 vCPUs (Intel Xeon 6975P-C).", "Our DFT code, HSE06 single point with band energies (7 atoms, 80 k-points, bands at 3 k-points): 20 s on 16 vCPUs (AMD EPYC).", "Our DFT code, r²SCAN single point with band energies (7 atoms, 252 k-points, bands at 4 k-points): 7 s on 4 vCPUs (AMD EPYC).", "Our DFT code, r²SCAN DFPT Γ-point phonons, permittivity and Born charges with their ground state (7 atoms, 150 k-points, further k-points of its own for the field's response): 10 s on 16 vCPUs (AMD EPYC).", "pydefect, finite-size charge corrections, 25 runs: 2 to 6 s each on 4 vCPUs, summing to 78 s.", "Its runs, timed or not, include those on the perfect crystal, and any on an element, but not those behind its hull of competing phases."]}}